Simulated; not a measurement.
{"formula": "TlBaO2Br", "space_group": "Cmcm", "property": "band gap", "method": {"name": "HSE06, without phonons or spin–orbit coupling, but for the values that name the coupling", "program": "dft", "known_error": "In our tests on 150 semiconductors to which it gave 1 to 4 eV, HSE06 missed the measured gap by 0.3 eV on average, and was up to about 1 eV too narrow in ionic ones."}, "notes": ["The change that spin–orbit coupling makes to the gap is from HSE06 made self-consistent with it.", "Coordinates of k are in the reciprocal axes of the conventional cell."], "structure": {"cell": {"a": 4.457, "b": 12.402, "c": 8.019}, "sites": [["Tl", "4a", 0, 0, 0], ["Ba", "4c", 0, 0.279, 0.25], ["Br", "4c", 0, 0.5591, 0.25], ["O", "8f", 0, 0.1561, 0.5507]], "relaxed_in": "r²SCAN", "starting_structure": "a calculated one from the Alexandria database"}, "values": {"band_gap_eV": 3.67, "gap_type": "indirect", "valence_top_at": "zone-boundary point k = (0, 1, 0)", "conduction_bottom_at": "Γ", "least_direct_gap_eV": 4.0, "least_direct_gap_at": "Γ", "band_gap_with_spin_orbit_eV": 3.7, "least_direct_gap_with_spin_orbit_eV": 4.01}, "ground_state": {"method": "r²SCAN", "program": "dft", "energy_above_hull_meV_per_atom": 80, "band_gap_eV": 2.61, "band_gap_with_spin_orbit_eV": 2.63, "magnetic_order": "none"}, "notes_on_the_results": {"notes": ["The remaining notes are on the crystal's structure and ground state.", "The crystal lies 80 meV per atom above another structure of this formula, one from our own calculations in space group C2/m."]}, "run_times": {"this_property": ["HSE06 single point with band energies (10 atoms, 48 k-points, bands at 1 k-point): 11 s on 16 vCPUs (Intel Xeon).", "HSE06 single point (10 atoms, 24 k-points): 10 s on 16 vCPUs (Intel Xeon).", "HSE06+SOC single point (10 atoms, 24 k-points): 65 s on 16 vCPUs (Intel Xeon).", "Together these used 23 vCPU-minutes."]}}